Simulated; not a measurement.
{"material": "amorphous Al₆₅Si₁₆Hf₁₀Zr₉ oxide", "nominal_atomic_percent": {"Al": 24.3, "Hf": 3.74, "O": 62.62, "Si": 5.98, "Zr": 3.36}, "how_its_cells_were_made": "The learned potential PET-MAD-S 1.6 cooled 6 melts of about 99 atoms (starting temperature 3000 to 3500 K) at 67 to 76 K/ps, with its pressure corrected to DFT's, to 45% of their starting temperature, and then to 300 K in a few ps. VASP, in r²SCAN+rVV10 without spin, then relaxed each glass's atoms and volume at 0 K. Springs kept the hot anions from pairing. So fast a quench leaves more disorder than a real glass has, and the composition may really crystallise or unmix.", "cell": "Number 6 of 6. One cell's values scatter about the glass's.", "atoms_in_the_cell": {"Al": 24, "Hf": 3, "O": 62, "Si": 6, "Zr": 4}, "structure": {"method": "A learned potential's quench, last relaxed in r²SCAN+rVV10 by our DFT code.", "cubic_cell_side_angstrom": 10.418, "positions_angstrom": {"Al": [[2.48, 6.04, 2.67], [10.0, 1.0, 7.3], [10.16, 7.16, 1.3], [9.73, 8.74, 6.96], [6.05, 8.62, 9.58], [4.84, 4.67, 1.76], [0.57, 3.63, 6.14], [2.74, 2.14, 7.51], [8.05, 0.89, 9.8], [0.23, 3.94, 2.02], [5.34, 2.62, 9.71], [4.39, 7.01, 7.58], [7.77, 3.34, 8.44], [9.76, 2.12, 3.97], [7.04, 7.65, 6.58], [0.86, 1.55, 10.01], [9.21, 10.35, 1.88], [3.52, 4.89, 9.47], [7.86, 10.3, 4.94], [6.86, 6.86, 1.26], [7.44, 3.75, 2.54], [6.87, 2.44, 5.32], [8.42, 6.67, 9.02], [0.05, 9.14, 9.88]], "Hf": [[2.44, 7.87, 5.21], [4.8, 8.31, 2.9], [0.24, 4.81, 9.6]], "O": [[7.81, 3.43, 6.58], [3.0, 1.26, 3.51], [6.23, 2.47, 2.45], [10.38, 9.06, 1.38], [3.5, 3.79, 8.01], [1.19, 1.63, 8.27], [7.01, 7.01, 9.89], [3.27, 9.08, 1.8], [4.2, 9.04, 4.81], [7.37, 4.08, 4.31], [9.83, 0.53, 0.02], [3.97, 6.2, 1.55], [5.04, 1.08, 0.66], [3.26, 0.82, 6.5], [2.29, 3.22, 5.91], [9.87, 7.31, 9.87], [7.35, 8.54, 5.11], [1.71, 8.71, 9.79], [10.22, 2.08, 5.87], [10.42, 0.92, 2.79], [8.5, 7.67, 7.58], [10.02, 5.37, 1.19], [1.5, 7.13, 1.72], [4.3, 4.14, 3.32], [5.67, 8.22, 1.0], [2.32, 0.78, 0.38], [8.13, 1.57, 4.35], [5.79, 8.06, 7.7], [1.34, 6.11, 4.37], [4.26, 6.47, 9.23], [0.54, 3.13, 0.28], [7.23, 9.87, 9.34], [4.27, 9.36, 9.66], [5.16, 3.0, 5.82], [2.01, 5.63, 9.9], [6.52, 7.25, 3.18], [7.63, 0.56, 1.29], [5.93, 3.7, 8.25], [6.36, 0.71, 5.66], [9.68, 5.0, 5.62], [4.43, 3.87, 0.2], [9.07, 3.18, 2.43], [8.61, 4.9, 8.93], [0.57, 3.41, 3.9], [8.46, 9.52, 3.33], [4.02, 1.56, 8.96], [1.99, 4.38, 2.26], [2.95, 7.74, 7.03], [5.61, 10.33, 3.02], [7.23, 6.0, 6.13], [9.14, 6.91, 4.09], [10.31, 9.76, 8.22], [7.08, 2.44, 9.93], [8.44, 7.47, 1.86], [0.32, 7.58, 6.09], [1.48, 9.32, 4.23], [9.17, 10.17, 6.13], [0.59, 4.27, 7.77], [6.6, 5.06, 1.65], [4.71, 5.58, 6.61], [3.54, 6.94, 3.82], [8.8, 1.8, 8.36]], "Si": [[8.01, 4.75, 5.64], [4.86, 4.06, 7.03], [6.16, 0.96, 1.9], [3.8, 0.42, 10.13], [10.32, 6.43, 5.03], [7.99, 7.94, 3.5]], "Zr": [[4.43, 0.53, 5.05], [2.69, 3.23, 3.9], [3.02, 7.64, 0.16], [1.75, 10.19, 2.56]]}}, "density": {"method": "The volume that VASP's r²SCAN+rVV10 gave after the learned potential's quench.", "known_error": "It was 4% from the measured density (root mean square) in 45 oxide glasses and dense films.", "g_per_cm3": 3.98}, "thermal_conductivity": {"method": "Calculated by the harmonic theory of Allen and Feldman, in r²SCAN+rVV10 without spin, by our plane-wave PAW DFT code. That relaxed the cell's atoms again at its volume, to 0.003 eV/Å, and found its force constants by perturbation theory, at 500 eV and Γ. They were interpolated to 4×4×4 wavevectors, with the long-ranged forces of the Born charges. A mode's diffusivity sums its couplings to the others by the heat flux, and we gave that sum's delta function a Gaussian's standard deviation of 1.5 meV, which is four spacings of the lower half of the modes. The modes have Bose–Einstein statistics, and the structure is frozen at every temperature. Anharmonicity, the long free paths of sound waves, any electrons' heat and a film's interfaces are left out.", "known_error": "It usually reads low, and it failed its check on films. For about 55 bulk oxide glasses at room temperature, it gave a median 0.8 of the measured value, and 0.65 to 1.1 for eight in ten. About a quarter of those were measured as diffusivities, which we multiplied by our own heat capacities. For 19 oxide and nitride films the median was 0.8 too, but that range was 0.5 to 1.6, and it predicted the changes between one laboratory's films no better than assuming none. In–Zn and In–Ga–Zn oxides read 0.45 to 0.75, and no oxide of Hf or Zr could be checked. Other temperatures are nearly unchecked, and the cold values can be much lower still, as Si₃N₄'s was at 100 K.", "at_300_k_w_per_m_k": 1.11, "along_x_y_and_z_at_300_k_w_per_m_k": [1.05, 1.23, 1.05], "by_temperature_w_per_m_k": {"100 K": 0.429, "150 K": 0.672, "200 K": 0.861, "250 K": 1.0, "300 K": 1.11, "400 K": 1.25, "500 K": 1.33, "600 K": 1.38}}, "dielectric_response": {"method": "Perturbation theory in r²SCAN+rVV10 by our DFT code, on a shifted 2×2×2 mesh, with the ions' part from the harmonic modes at Γ. One soft mode can dominate that part in a cell.", "known_error": "These weren't themselves checked against measurements. In 356 oxide cells both constants were a median 2% above those of a method in VASP, whose static constant erred by about 25% against measured oxides. That one was 1.6 to 1.8 times too high for five of nine films with much La or Zr, and only 0.4 to 0.6 of the four highest measured constants, those of Nb₂O₅, SrTa₂O₆, LaLuO₃ and a bismuth borate.", "electronic_dielectric_constant": 3.07, "static_dielectric_constant": 10.5, "mean_born_charges_e": {"Al": 2.88, "Hf": 4.4, "O": -1.94, "Si": 3.34, "Zr": 4.4}}, "run_times": ["r²SCAN+rVV10 relaxation, perturbation theory with a field and Allen–Feldman sums in our DFT code (99 atoms): 443 s on 16 vCPUs (AMD EPYC)."]}